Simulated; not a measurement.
{"formula": "TiFeIrAl", "space_group": "F-43m", "property": "point defect", "of": {"defect": "C on Al's site"}, "method": {"name": "HSE06 supercell at one k-point, with the atoms held where r²SCAN left them after a search in PBEsol, and corrected for its size", "program": "VASP 6.6.1, with our DFT code for the band gap and the permittivities, and pydefect 0.10.1 for the correction"}, "notes": ["Charges from +1 to −1 were calculated, in a supercell of 64 atoms whose images lie 10.3 Å apart. There, at one mean-value k-point, away from Γ, VASP relaxed ten defect structures with PBEsol, and then, with r²SCAN, the best at each charge that the defect held. A relaxation stops, often at its first step in the second functional, once it is predicted to gain under 4 meV more in the first or 8 meV in the second, and that gain is counted. One that runs out of steps may have up to 50 meV left. The size correction (after Kumagai and Oba) uses a static permittivity of 45.", "The remaining notes are on the crystal's structure and ground state.", "In an intermetallic compound, boride, carbide or silicide of a transition metal, the gap in r²SCAN can be too wide as well as too narrow."], "caution": "Some of these results are doubtful; see the notes after them.", "values": {"stable_charges": null, "transition_levels": null}, "structure": {"cell": {"a": 5.946}, "sites": [["Ti", "4a", 0, 0, 0], ["Fe", "4c", 0.25, 0.25, 0.25], ["Ir", "4d", 0.75, 0.75, 0.75], ["Al", "4b", 0.5, 0.5, 0.5]], "relaxed_in": "r²SCAN", "starting_structure": "a calculated one from the Open Quantum Materials Database"}, "ground_state": {"method": "r²SCAN", "program": "our DFT code", "energy_above_hull_meV_per_atom": 0, "magnetic_order": "none"}, "notes_on_the_results": {"notes": ["VASP then ran HSE06 on two of the defect's structures and on the perfect cell, with the atoms held. Those are the states that were stable in r²SCAN or might become so, and the hybrid hasn't tested any other charge. The valence-band top is the perfect cell's highest level, moved by r²SCAN's step from its k-point to the true top, and the gap of 1.6 eV is HSE06's by our DFT code. These values leave out spin–orbit coupling, which narrows the ground state's gap by 0.02 eV.", "Its levels in HSE06 aren't settled, since not every run finished soundly.", "Counting from the valence-band top, the study from r²SCAN's energies, in the same gap, has (+1/0) at 0.32 eV.", "These further numbers aren't settled. HSE06 has only a state at a charge of +1, and so no level."], "on_the_method": {"known_error": "Twenty donors' levels were 0.13 eV from measured ones on average, but the eight deeper than 0.1 eV were 0.3 off and the worst 1.2."}}, "run_times": {"this_property": ["Our DFT code, r²SCAN single point (4 atoms, 6×6×6 k-mesh): 3 s on 4 vCPUs (AMD EPYC).", "Our DFT code, HSE06 single point with band energies (4 atoms, 7×7×7 k-mesh, bands at 1 k-point): 18 s on 16 vCPUs (Intel Xeon).", "Our DFT code, r²SCAN single point with band energies (4 atoms, 7×7×7 k-mesh, bands at 4 k-points): 3 s on 4 vCPUs (AMD EPYC).", "Our DFT code, r²SCAN DFPT Γ-point phonons, permittivity and Born charges with their ground state (4 atoms, 9×9×9 k-mesh, 14×14×14 k-mesh for the density and further k-points of its own for the field's response): 46 s on 4 vCPUs (AMD EPYC).", "pydefect, finite-size charge corrections, 8 runs: 1 to 3 s each on 4 vCPUs (AMD EPYC), summing to 17 s.", "Its runs, timed or not, include those on the perfect crystal, and the semilocal search for the defect's structures."]}}